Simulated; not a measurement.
{"formula": "Y2Rh3ZnSi4", "space_group": "P-4m2", "property": "orbital make-up of the electronic states", "method": {"name": "r²SCAN, with Löwdin's projections of the states", "program": "our DFT code", "known_error": "In our tests on 61 crystals, our DFT code and VASP agreed within 0.05 eV on a centre and 1 point on a share nine times in ten, but another choice of orbitals often changes a share by 10 to 60% of itself, and typically moves a centre by 0.1 eV, or by 0.3 for an early metal's d and 0.7 for a metal's p."}, "notes": ["Our DFT code projects the states on free atoms' orbitals, made orthogonal by Löwdin's method, and our own script averages over energy, so counts and shares are approximate.", "A shell's centre is the mean energy of the middle 80% of its filled states, over all its element's atoms, and its marks are the means around their 10% and 90% points. Its count includes its share of the bonds, so a formally empty shell has one too.", "In our tests against measurement (in arXiv:1505.05245 and arXiv:2007.11150), r²SCAN put the d states of Zn and Cd 1.6 to 3.2 eV too high.", "Energies are from the Fermi level, and states are counted down to −12 eV, or −17 for Y 4d, Zn 3d and Si 3p. A shell may have gaps between its marks, so its centre is a mean and needn't be a level. Weight in a distant band can pull a mark far out, and the centre too.", "Densities of states are of both spins, and are converged to about 5%, except beside narrow peaks and in dips. Those at the Fermi level are averaged over about 0.1 eV, so beside a steep edge they take in its tail.", "The rest of the states lies in shells that aren't named, such as most elements' outer s, or in no orbital, as between the atoms. Most metals' empty p shells aren't projected on, so their neighbours' counts and shares take in part of that weight.", "The d shell of Y is wide enough to take in part of the neighbours' states, so its weight in the filled states and at the Fermi level can be too high."], "structure": {"cell": {"a": 4.072, "c": 10.011}, "sites": [["Y", "2g", 0, 0.5, 0.2542], ["Rh", "1a", 0, 0, 0], ["Rh", "2g", 0, 0.5, 0.6238], ["Zn", "1b", 0.5, 0.5, 0], ["Si", "1c", 0.5, 0.5, 0.5], ["Si", "1d", 0, 0, 0.5], ["Si", "2g", 0, 0.5, 0.8591]], "relaxed_in": "r²SCAN", "starting_structure": "a calculated one from the Alexandria database"}, "values": {"filled_shells": {"Y 4d": {"electrons_per_atom": 2.1, "centre_eV": -2.62, "lower_mark_eV": -7.8, "upper_mark_eV": -0.3}, "Rh 4d": {"electrons_per_atom": 8.5, "centre_eV": -3.12, "lower_mark_eV": -5.4, "upper_mark_eV": -1.1}, "Zn 3d": {"electrons_per_atom": 9.9, "centre_eV": -7.68, "lower_mark_eV": -8.2, "upper_mark_eV": -7.2}, "Si 3p": {"electrons_per_atom": 2.9, "centre_eV": -3.58, "lower_mark_eV": -6.7, "upper_mark_eV": -0.6}}, "states_at_the_fermi_level_per_eV_per_atom": 0.47, "mean_states_per_eV_per_atom_in_ranges_from_the_fermi_level": {"−1.5 to 0 eV": 0.59, "−0.3 to 0 eV": 0.52, "0 to 0.3 eV": 0.41, "0 to 1.5 eV": 0.32}, "shares_at_the_fermi_level_percent": {"Rh 4d": 32, "Si 3p": 31, "Y 4d": 27, "the rest": 10}, "states_at_the_fermi_level_per_eV_per_atom_of_its_element": {"Y 4d": 0.64, "Rh 4d": 0.5, "Zn 3d": 0.021, "Si 3p": 0.37}}, "ground_state": {"method": "r²SCAN", "program": "our DFT code", "energy_above_hull_meV_per_atom": 73, "magnetic_order": "none"}, "notes_on_the_results": {"notes": ["Within 1.5 eV of the Fermi level the density of states, per eV and atom and averaged over about 0.1 eV, is highest (0.70) at −0.60 eV. Within 1.5 eV of the Fermi level it is lowest (0.25) at +0.90 eV."]}, "run_times": {"this_property": ["Our DFT code, r²SCAN single point with density of states (10 atoms, 324 k-points, 1,792-point k-mesh for the density of states): 24 s on 16 vCPUs (AMD EPYC)."]}}